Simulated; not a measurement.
{"formula": "Y2HfGe2", "space_group": "P4/mbm", "property": "magnetic ground state among collinear orders", "method": {"name": "r²SCAN", "program": "dft", "known_error": "On metals with no moment on V to Ni or in an f shell in our tests, it told rightly whether a magnet has a net moment or is an antiferromagnet in 4 of 7, gave moments to 7 of 18 that have no magnetic order, and made weak magnets' moments several times too large. Its competing phases and elements may have used any of our builds. Put on one zero, their energies agreed within 0.13 meV per atom in nine of ten, but about one magnetic run in fifty ended in another state."}, "notes": ["The moments are spins alone, and a site's is that within a sphere whose radius is about 0.4 of its atom's shortest bond.", "The values with spin–orbit coupling rest on a further run, with no atom moved and the spins started along c. All the others leave it out.", "The polarisation is averaged over about 0.1 eV."], "caution": "Some of these results are doubtful; see the notes after them.", "structure": {"cell": {"a": 7.367, "c": 4.171}, "sites": [["Y", "4g", 0.167, 0.667, 0], ["Hf", "2b", 0, 0, 0.5], ["Ge", "4h", 0.3601, 0.8601, 0.5]], "relaxed_in": "r²SCAN", "starting_structure": "a calculated one from the Alexandria database"}, "values": {"magnetic_order": "ferromagnetic", "kind_of_order_is_decided_in_this_method": false, "net_moment_μB_per_formula_unit": 0.25, "magnetisation_T": 0.025, "site_moments_μB": {"Hf": 0.07}, "spin_polarisation_at_fermi_level_percent": 16, "with_spin_orbit": {"net_spin_moment_μB_per_formula_unit": 0.21}, "without_it_on_the_same_k_points": {"net_spin_moment_μB_per_formula_unit": 0.23}, "list_of_orders": [{"order": "parallel spins", "energy_meV_per_magnetic_atom": 0}, {"order": "no moments", "energy_meV_per_magnetic_atom": 0.6}]}, "ground_state": {"method": "r²SCAN", "program": "dft", "energy_above_hull_meV_per_atom": 118}, "notes_on_the_results": {"notes": ["By their coarse meshes of k-points, the list's energies can be several meV off.", "The magnetic order is undecided, since the lowest states are too close to rank with confidence. The values are for one of them. DFT often gives a metal weak moments that the real one lacks, so this one's may not be real.", "This is the lowest state found from six collinear starts. The list's distances and energies, per Hf, are from rougher runs with fewer k-points, on the structure relaxed from parallel spins. With the full k-points, and relaxed only where that promised a gain, the best other state lies 2.6 meV per Hf higher."]}}